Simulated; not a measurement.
{"formula": "Ba2ErBiO6", "space_group": "C2/m", "property": "electric field gradients and quadrupole couplings", "method": {"name": "r²SCAN", "program": "our DFT code", "known_error": "In our tests on 74 crystals, 83 quadrupole couplings of various elements lay typically 10% from the measured ones, and within 25% four times in five, though small ones can be far off."}, "notes": ["The gradients are for atoms at rest. Vzz is the tensor's principal value of largest size. A coupling is the size of eQVzz/h, for the isotope's tabulated quadrupole moment Q (Stone, IAEA, INDC(NDS)-0833, 2021, and for Bi arXiv:2503.19488). A site's number counts its element's sites in the structure's order. The gradients are calculated with harder PAW data than usual, which can change the gradients at elements other than Bi by about a tenth.", "Spin–orbit coupling is left out, which can move the gradients at and beside Bi. In our tests it moved some heavy elements' by next to nothing, and Bi's in Bi₂Se₃ by over half.", "Any hyperfine field from the 4f moments of Er is left out.", "The remaining notes are on the crystal's structure and ground state.", "Er is calculated as trivalent, with its 4f electrons held in the core, so their moment and levels are left out. Its PAW file is pslibrary's, regenerated with an added f projector that was set by agreement with VASP.", "The gap in r²SCAN is usually too narrow, but the 4f levels that are left out, above all Pr's and Tb's, can really lie inside a wide gap, and make the real one narrower still.", "The ground state's values with spin–orbit coupling are our DFT code's without it, plus the changes that VASP finds in r²SCAN, since our DFT code can't add it with our PAW files that hold 4f electrons in the core."], "caution": "Some of these results are doubtful; see the notes after them.", "structure": {"cell": {"a": 10.467, "b": 6.043, "c": 6.07, "beta": 125.38}, "sites": [["Ba", "4i", 0.2496, 0, 0.7478], ["Er", "2a", 0, 0, 0], ["Bi", "2d", 0, 0.5, 0.5], ["O", "4i", 0.2562, 0, 0.2102], ["O", "8j", 0.024, 0.2554, 0.2807]], "relaxed_in": "r²SCAN", "starting_structure": "a calculated one, made by putting other elements into a structure from the Materials Project or the Crystallography Open Database and relaxing it with the learned potential PET-OMat"}, "values": {"sites": {"Ba": {"Vzz_1e21_V_per_m2": -2.98, "asymmetry": 0.57, "isotope": "137Ba", "quadrupole_coupling_size_MHz": 17.0, "highest_NQR_line_MHz": 8.96}, "Er": {"Vzz_1e21_V_per_m2": null}, "Bi": {"Vzz_1e21_V_per_m2": 0.67, "asymmetry": 0.79, "Vzz_axis": "along b", "isotope": "209Bi", "quadrupole_coupling_size_MHz": 6.85, "highest_NQR_line_MHz": 1.08}, "O1": {"Vzz_1e21_V_per_m2": 8.13, "asymmetry": 0.09, "isotope": "17O", "quadrupole_coupling_size_MHz": 5.03, "highest_NQR_line_MHz": 1.51}, "O2": {"Vzz_1e21_V_per_m2": 7.99, "asymmetry": 0.02, "isotope": "17O", "quadrupole_coupling_size_MHz": 4.94, "highest_NQR_line_MHz": 1.48}}}, "ground_state": {"method": "r²SCAN", "program": "our DFT code", "energy_above_hull_meV_per_atom": 0, "magnetic_order_without_4f_moments": "none"}, "notes_on_the_results": {"notes": ["In 10²¹ V/m², Vzz comes out as +1.28 (asymmetry 0.91) at Er. That isn't given as a value, since the 4f electrons are frozen as a round shell, which leaves out their own gradient.", "By Löwdin's projections, Bi's p orbital along the axis of Vzz holds 0.57 electrons, and the two across it 0.57 each on average. These counts move charge from anions to cations, so they compare only between sites with like neighbours, and to about 0.03 electron. In our tests an imbalance of under 0.2 electron followed the gradient poorly.", "Where the asymmetry is near 1, Vzz's sign and axis say little."]}, "run_times": {"this_property": ["Our DFT code, r²SCAN single point with electric field gradients (10 atoms, 6×6×6 k-mesh, 800 eV cutoff): 46 s on 4 vCPUs (Intel Xeon).", "Our DFT code, r²SCAN single point (10 atoms, 6×6×6 k-mesh): 36 s on 4 vCPUs (Intel Xeon).", "Together these used 5.5 vCPU-minutes."]}}